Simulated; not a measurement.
{"formula": "Zr2Cu3AuAl2", "space_group": "P3m1", "property": "Mössbauer parameters", "of": {"nucleus": "197Au"}, "method": {"name": "r²SCAN", "program": "dft", "known_error": "Those of linear gold(I) were 11 to 38% too small, and those of square-planar gold(III) up to 1.9 mm/s off, most of all where the measured one is near zero."}, "notes": ["Spin–orbit coupling is left out, which can move the gradients at and beside Au. In our tests it moved some heavy elements' by next to nothing, and Bi's in Bi₂Se₃ by over half.", "The line was fitted to shifts from −1.47 to +2.45 mm/s, so one outside that range may be further off."], "structure": {"cell": {"a": 4.262, "c": 8.183}, "sites": [["Zr", "1a", 0, 0, 0], ["Zr", "1b", "1/3", "2/3", 0.4822], ["Cu", "1a", 0, 0, 0.3307], ["Cu", "1a", 0, 0, 0.6468], ["Cu", "1b", "1/3", "2/3", 0.1572], ["Au", "1b", "1/3", "2/3", 0.8291], ["Al", "1c", "2/3", "1/3", 0.2468], ["Al", "1c", "2/3", "1/3", 0.7149]], "relaxed_in": "r²SCAN", "starting_structure": "a calculated one from the Open Quantum Materials Database"}, "values": {"sites": {"Au": {"isomer_shift_mm_per_s": null, "quadrupole_splitting_mm_per_s": -0.44, "Vzz_1e21_V_per_m2": -4.17, "asymmetry": 0, "Vzz_axis": "along c (along its bonds to Cu and Zr)"}}}, "ground_state": {"method": "r²SCAN", "program": "dft", "energy_above_hull_meV_per_atom": 33, "magnetic_order": "none"}, "notes_on_the_results": {"notes": ["The parameters are for atoms at rest. Velocities are for the γ ray of 77.3 keV. The splitting has the sign of eQVzz, for the ground level's tabulated quadrupole moment Q of +547 mb (Stone, IAEA, INDC(NDS)-0833, 2021).", "At Au the isomer shift comes out as +5.08 mm/s.", "By Löwdin's projections in the DFT code, Au's d orbitals hold 9.50 electrons, and dxy + dx²−y² − (dxz + dyz)/2 − dz² is +0.02, with z along the axis of Vzz. These counts move charge from anions to cations, so they compare only between sites with like neighbours, and to about 0.03 electron. A positive imbalance makes Vzz more positive, but uneven p orbitals, which aren't counted, often outweigh it.", "The isomer shift is against a source in Pt, from the density at the nucleus by a straight line that is fitted to the measured shifts of 12 sites. It misses those by nearly a fifth of their range, so the shift isn't given as a value."]}, "run_times": {"this_property": ["r²SCAN single point with electric field gradients (8 atoms, 3,630 k-points): 2.8 min on 4 vCPUs (Intel Xeon).", "r²SCAN single point with electric field gradients on a coarser k-mesh as a check (8 atoms, 1,800 k-points): 52 s on 4 vCPUs (Intel Xeon).", "r²SCAN single point (8 atoms, 882 k-points): 43 s on 4 vCPUs (AMD EPYC).", "Together these used 18 vCPU-minutes."]}}